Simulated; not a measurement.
{"series": "Selective deposition: Ge₂H₆ [digermane] on each surface", "what_changes": "the surface", "about": "These values are gathered from the members' own records, and the series may have further members that aren't given here. A pair of members is compared in the methods that have both. The methods disagree on it if two put it in opposite orders, each by more than any stated margin, and it's otherwise too close to tell if one is within that margin. Signs are counted likewise. A percentage is null where the mean size is within the margin. Agreement between methods doesn't show that they're right.", "quantities": [{"quantity": "the whole molecule's adsorption energy, in eV", "methods_and_checks": ["Plane-wave PAW DFT on slabs in the DFT code. Learned potentials proposed the structures, r²SCAN+rVV10 converged them, and any other method is a single point on those. Energies have no zero-point terms. The fastest of the searched reactions is taken for each member, by transition-state theory at 250 °C and 10 Pa, so its sort can change along the series. No rate can exceed the gas's collisions with a site. A star marks what is bound to the surface, and an amorphous face is one small patch, whose sites may not be typical. A product can fall back until its by-product leaves, or until a further step uses it up, which is assumed to take a second. An H atom that splits off an arriving molecule on a metal is assumed not to return. This method's transition states missed our check against measurements: r²SCAN+rVV10 put 18 of 19, mostly of small molecules on silicon and metals, lower against the gas than experiments do, and was off by 0.38 eV on average (76% of their mean size, or 3.7 decades in a rate at 250 °C), and rev-vdW-DF2 by 0.30 eV (59%). A second check judged r²SCAN+rVV10's mean errors by pass marks that we fixed beforehand. Its measurements are mostly of small molecules, and its desorptions mostly of weakly bound ones, near 200 K. The 55 free-energy barriers to desorption from metals were 22% off, mostly too high, which passes, but is no better than guessing one value for all (rev-vdW-DF2 was 30% off, mostly too low, and misses). Without Au and Ag r²SCAN+rVV10's error is 32%, which would miss. The 31 on bare oxides and graphite were 18% off, which passes (rev-vdW-DF2 was 29% off, and misses). The 20 prefactors of desorption were 1.5 decades off, mostly too high, which only just passes, but is no better than guessing one value for all. The 16 free-energy barriers to a first reaction on metals were 26% off, mostly too low, which misses (rev-vdW-DF2 was 26% off, mostly too low, and misses). The 14 free-energy barriers to a layer's decomposition on metals were 51% off, mostly too high, which misses, and is no better than guessing one value for all (rev-vdW-DF2 was 50% off, and misses). The worst was four times too high, in a perfect layer that left its fragments no free site, and 3 more layers gave no value. The 10 chances that a precursor reacts at a collision were 4.2 decades off, too high in 8, which misses, and is no better than guessing one value for all (rev-vdW-DF2 was 4.0 decades off, too high in 8, and misses). About half of those references are our estimates from the dose that saturates a face, whereas the calculation is for its best site. The 12 chances that H₂ or CH₄ reacts at a collision with a metal were 1.6 decades off, too high in 12, which passes (rev-vdW-DF2 was 1.0 decades off, too high in 10, and passes). The 43 full layers' densities were 27% off, which misses. On metals the outcome was right for 42 of 43 molecules that react on heating, and 18 of 27 that leave whole, which misses. Another 5 of its slowest cases hadn't ended. No rate was checked for a precursor of Mo, Ru or Hf, on a native oxide, or for any precursor on a layer. These are calculated steps on ideal slabs, and no forecast of whether or where a film grows, even where the methods agree. A rule that we built on such steps called 22 of 50 published cases of selective deposition rightly (44%), where always saying “no selectivity” gets 25."], "members": [{"member": "Ge(100)-(2×1), with one H on each dimer atom", "note": "Our H-terminated Ge(100) is taken to keep all its H, but a dimer's loss of H₂ costs only 1.3 eV on average in r²SCAN+rVV10. So a hot face has some bare dimers, whose reactions are left out, and can outweigh those that are given.", "r²SCAN+rVV10": -0.38, "rev-vdW-DF2": -0.34, "optB88-vdW": -0.47, "HSE06-D3(BJ)": -0.57, "ωB97M-V": -0.51}, {"member": "Si(100)-(2×1), with one Cl on each dimer atom", "r²SCAN+rVV10": -0.24, "rev-vdW-DF2": -0.23, "optB88-vdW": -0.34, "HSE06-D3(BJ)": -0.32, "ωB97M-V": -0.29}, {"member": "Si(100)-(2×1), with one H on each dimer atom", "note": "Our H-terminated Si(100) is taken to keep all its H, but a dimer's loss of H₂ costs only 2.2 eV on average in r²SCAN+rVV10. So a hot face has some bare dimers, whose reactions are left out, and can outweigh those that are given.", "r²SCAN+rVV10": -0.35, "rev-vdW-DF2": -0.35, "optB88-vdW": -0.46, "HSE06-D3(BJ)": -0.54, "ωB97M-V": -0.5}, {"member": "Si(110), with one H on each top Si atom", "r²SCAN+rVV10": -0.24, "rev-vdW-DF2": -0.25, "optB88-vdW": -0.35, "HSE06-D3(BJ)": -0.37, "ωB97M-V": -0.32}, {"member": "Si₀.₅Ge₀.₅(100)-(2×1), with one Cl on each dimer atom", "note": "The search for poses also met a reacted state (Ge₂H₆ → GeH₃* + GeH₃(Cl)*, with what it took from the face in brackets) at about -0.5 eV in r²SCAN+rVV10, below the bound molecule and every product on the surface that is given. No path to it is given, so the molecule may be held more firmly than these values and rates suggest.", "r²SCAN+rVV10": -0.25, "rev-vdW-DF2": -0.23, "optB88-vdW": -0.34, "HSE06-D3(BJ)": -0.33, "ωB97M-V": -0.29}, {"member": "Si₀.₅Ge₀.₅(100)-(2×1), with one H on each dimer atom", "note": "Our H-terminated SiGe(100) is taken to keep all its H, but a dimer's loss of H₂ costs only 1.7 eV on average in r²SCAN+rVV10. So a hot face has some bare dimers, whose reactions are left out, and can outweigh those that are given.", "r²SCAN+rVV10": -0.37, "rev-vdW-DF2": -0.34, "optB88-vdW": -0.46, "HSE06-D3(BJ)": -0.56, "ωB97M-V": -0.51}, {"member": "amorphous Al₂O₃ with 7.2 OH per nm²", "note": "One of the face's protons moved to, or well towards, another atom under the bound molecule. The binding includes that, and no barrier to it was searched for.", "r²SCAN+rVV10": -0.64, "rev-vdW-DF2": -0.52, "optB88-vdW": -0.69, "HSE06-D3(BJ)": -0.76, "ωB97M-V": -0.71}, {"member": "amorphous HfO₂ with 6.7 OH per nm²", "r²SCAN+rVV10": -0.62, "rev-vdW-DF2": -0.5, "optB88-vdW": -0.69, "HSE06-D3(BJ)": -0.82, "ωB97M-V": -0.68}, {"member": "amorphous SiO₂ with 4.1 OH per nm²", "r²SCAN+rVV10": -0.53, "rev-vdW-DF2": -0.52, "optB88-vdW": -0.73, "HSE06-D3(BJ)": -0.71, "ωB97M-V": -0.58}, {"member": "amorphous Si₂N₂O with 1.7 NH₂, 3.4 OH and 3.4 NH per nm²", "r²SCAN+rVV10": -0.47, "rev-vdW-DF2": -0.41, "optB88-vdW": -0.57, "HSE06-D3(BJ)": -0.61, "ωB97M-V": -0.55}, {"member": "amorphous Si₃N₄ with 4.3 NH₂ and 4.3 NH per nm²", "r²SCAN+rVV10": -0.5, "rev-vdW-DF2": -0.42, "optB88-vdW": -0.56, "HSE06-D3(BJ)": -0.66, "ωB97M-V": -0.57}, {"member": "bare Ge(100), with buckled dimers (p(2×2))", "note": "Scissions were searched for within a row of dimers. One across the trough between two rows is given only if a pose fell that way, and its top might be lower, as one molecule's was by 0.25 eV.", "r²SCAN+rVV10": -0.61, "rev-vdW-DF2": -0.5, "optB88-vdW": -0.6, "HSE06-D3(BJ)": -0.8}, {"member": "bare Si(100), with buckled dimers (p(2×2))", "note": "Scissions were searched for within a row of dimers. One across the trough between two rows is given only if a pose fell that way, and its top might be lower, as one molecule's was by 0.25 eV.", "r²SCAN+rVV10": -0.71, "rev-vdW-DF2": -0.67, "optB88-vdW": -0.77, "HSE06-D3(BJ)": -0.92}, {"member": "bare Si₀.₅Ge₀.₅(100), with buckled dimers (p(2×2))", "note": "Scissions were searched for within a row of dimers. One across the trough between two rows is given only if a pose fell that way, and its top might be lower, as one molecule's was by 0.25 eV.", "r²SCAN+rVV10": -0.71, "rev-vdW-DF2": -0.59, "optB88-vdW": -0.69, "HSE06-D3(BJ)": -0.9}, {"member": "dried amorphous SiO₂, with strained, exposed Si and 1.4 free OH per nm²", "r²SCAN+rVV10": -0.52, "rev-vdW-DF2": -0.47, "optB88-vdW": -0.68, "HSE06-D3(BJ)": -0.69, "ωB97M-V": -0.59}, {"member": "methylated amorphous SiO₂ (a model of SiOCH), with 2.8 Si–CH₃ and 1.4 OH per nm²", "r²SCAN+rVV10": -0.43, "rev-vdW-DF2": -0.42, "optB88-vdW": -0.61, "HSE06-D3(BJ)": -0.6, "ωB97M-V": -0.49}], "agreement": {"margin": 0.03, "all methods": {"on_each_member's_sign": {"agree": 16, "disagree": 0}, "on_each_pair's_order": {"agree": 88, "disagree": 8, "too_close_to_tell": 24}}, "rev-vdW-DF2 against r²SCAN+rVV10": {"on_each_member's_sign": {"agree": 16, "disagree": 0}, "on_each_pair's_order": {"agree": 99, "disagree": 0, "too_close_to_tell": 21}, "mean_difference": 0.0506, "mean_absolute_difference_as_percent_of_the_mean_size": 11.0, "mean_absolute_difference_in_changes_between_members_as_percent_of_their_mean_size": 28.2}, "optB88-vdW against r²SCAN+rVV10": {"on_each_member's_sign": {"agree": 16, "disagree": 0}, "on_each_pair's_order": {"agree": 92, "disagree": 7, "too_close_to_tell": 21}, "mean_difference": -0.09, "mean_absolute_difference_as_percent_of_the_mean_size": 19.8, "mean_absolute_difference_in_changes_between_members_as_percent_of_their_mean_size": 35.2}, "HSE06-D3(BJ) against r²SCAN+rVV10": {"on_each_member's_sign": {"agree": 16, "disagree": 0}, "on_each_pair's_order": {"agree": 104, "disagree": 0, "too_close_to_tell": 16}, "mean_difference": -0.162, "mean_absolute_difference_as_percent_of_the_mean_size": 34.2, "mean_absolute_difference_in_changes_between_members_as_percent_of_their_mean_size": 23.8}, "ωB97M-V against r²SCAN+rVV10": {"on_each_member's_sign": {"agree": 13, "disagree": 0}, "on_each_pair's_order": {"agree": 63, "disagree": 0, "too_close_to_tell": 15}, "mean_difference": -0.0808, "mean_absolute_difference_as_percent_of_the_mean_size": 19.0, "mean_absolute_difference_in_changes_between_members_as_percent_of_their_mean_size": 24.4}}}, {"quantity": "the energy of the fastest reaction's top, from the reactants, in eV", "methods_and_checks": ["Plane-wave PAW DFT on slabs in the DFT code. Learned potentials proposed the structures, r²SCAN+rVV10 converged them, and any other method is a single point on those. Energies have no zero-point terms. The fastest of the searched reactions is taken for each member, by transition-state theory at 250 °C and 10 Pa, so its sort can change along the series. No rate can exceed the gas's collisions with a site. A star marks what is bound to the surface, and an amorphous face is one small patch, whose sites may not be typical. A product can fall back until its by-product leaves, or until a further step uses it up, which is assumed to take a second. An H atom that splits off an arriving molecule on a metal is assumed not to return. This method's transition states missed our check against measurements: r²SCAN+rVV10 put 18 of 19, mostly of small molecules on silicon and metals, lower against the gas than experiments do, and was off by 0.38 eV on average (76% of their mean size, or 3.7 decades in a rate at 250 °C), and rev-vdW-DF2 by 0.30 eV (59%). A second check judged r²SCAN+rVV10's mean errors by pass marks that we fixed beforehand. Its measurements are mostly of small molecules, and its desorptions mostly of weakly bound ones, near 200 K. The 55 free-energy barriers to desorption from metals were 22% off, mostly too high, which passes, but is no better than guessing one value for all (rev-vdW-DF2 was 30% off, mostly too low, and misses). Without Au and Ag r²SCAN+rVV10's error is 32%, which would miss. The 31 on bare oxides and graphite were 18% off, which passes (rev-vdW-DF2 was 29% off, and misses). The 20 prefactors of desorption were 1.5 decades off, mostly too high, which only just passes, but is no better than guessing one value for all. The 16 free-energy barriers to a first reaction on metals were 26% off, mostly too low, which misses (rev-vdW-DF2 was 26% off, mostly too low, and misses). The 14 free-energy barriers to a layer's decomposition on metals were 51% off, mostly too high, which misses, and is no better than guessing one value for all (rev-vdW-DF2 was 50% off, and misses). The worst was four times too high, in a perfect layer that left its fragments no free site, and 3 more layers gave no value. The 10 chances that a precursor reacts at a collision were 4.2 decades off, too high in 8, which misses, and is no better than guessing one value for all (rev-vdW-DF2 was 4.0 decades off, too high in 8, and misses). About half of those references are our estimates from the dose that saturates a face, whereas the calculation is for its best site. The 12 chances that H₂ or CH₄ reacts at a collision with a metal were 1.6 decades off, too high in 12, which passes (rev-vdW-DF2 was 1.0 decades off, too high in 10, and passes). The 43 full layers' densities were 27% off, which misses. On metals the outcome was right for 42 of 43 molecules that react on heating, and 18 of 27 that leave whole, which misses. Another 5 of its slowest cases hadn't ended. No rate was checked for a precursor of Mo, Ru or Hf, on a native oxide, or for any precursor on a layer. These are calculated steps on ideal slabs, and no forecast of whether or where a film grows, even where the methods agree. A rule that we built on such steps called 22 of 50 published cases of selective deposition rightly (44%), where always saying “no selectivity” gets 25."], "members": [{"member": "Ge(100)-(2×1), with one H on each dimer atom", "note": "Ge–H* + Ge₂H₆ → Ge–GeH₂(GeH₃)* + H₂. Another proposed path, which might be lower, came to nothing in DFT. Our H-terminated Ge(100) is taken to keep all its H, but a dimer's loss of H₂ costs only 1.3 eV on average in r²SCAN+rVV10. So a hot face has some bare dimers, whose reactions are left out, and can outweigh those that are given.", "r²SCAN+rVV10": 1.38, "rev-vdW-DF2": 1.13, "optB88-vdW": 1.02, "HSE06-D3(BJ)": 1.19, "ωB97M-V": 1.7}, {"member": "Si(100)-(2×1), with one Cl on each dimer atom", "note": "Cl* + Ge₂H₆ → H* + GeH₂(GeH₃)Cl.", "r²SCAN+rVV10": 1.33, "rev-vdW-DF2": 1.19, "optB88-vdW": 1.08, "HSE06-D3(BJ)": 1.18, "ωB97M-V": 1.23}, {"member": "Si(100)-(2×1), with one H on each dimer atom", "note": "Ge₂H₆ → GeH₂(GeH₃)* + H*, opening one of the face's Si–Si bonds. Our H-terminated Si(100) is taken to keep all its H, but a dimer's loss of H₂ costs only 2.2 eV on average in r²SCAN+rVV10. So a hot face has some bare dimers, whose reactions are left out, and can outweigh those that are given.", "r²SCAN+rVV10": 1.9, "rev-vdW-DF2": 1.75, "optB88-vdW": 1.67, "HSE06-D3(BJ)": 1.69, "ωB97M-V": 2.14}, {"member": "Si(110), with one H on each top Si atom", "note": "Ge₂H₆ → GeH₂(GeH₃)* + H*, opening one of the face's Si–Si bonds. A stretch of its way has no located saddle, and a higher one may lie there.", "r²SCAN+rVV10": 2.13, "rev-vdW-DF2": 1.99, "optB88-vdW": 1.96, "HSE06-D3(BJ)": 1.92, "ωB97M-V": 2.38}, {"member": "Si₀.₅Ge₀.₅(100)-(2×1), with one Cl on each dimer atom", "note": "Cl* + Ge₂H₆ → H* + GeH₂(GeH₃)Cl. The search for poses also met a reacted state (Ge₂H₆ → GeH₃* + GeH₃(Cl)*, with what it took from the face in brackets) at about -0.5 eV in r²SCAN+rVV10, below the bound molecule and every product on the surface that is given. No path to it is given, so the molecule may be held more firmly than these values and rates suggest.", "r²SCAN+rVV10": 1.17, "rev-vdW-DF2": 1.04, "optB88-vdW": 0.92, "HSE06-D3(BJ)": 1.04, "ωB97M-V": 1.19}, {"member": "Si₀.₅Ge₀.₅(100)-(2×1), with one H on each dimer atom", "note": "Ge–H* + Ge₂H₆ → Ge–GeH₂(GeH₃)* + H₂. Another proposed path, which might be lower, came to nothing in DFT. Our H-terminated SiGe(100) is taken to keep all its H, but a dimer's loss of H₂ costs only 1.7 eV on average in r²SCAN+rVV10. So a hot face has some bare dimers, whose reactions are left out, and can outweigh those that are given.", "r²SCAN+rVV10": 1.61, "rev-vdW-DF2": 1.38, "optB88-vdW": 1.3, "HSE06-D3(BJ)": 1.38, "ωB97M-V": 1.8}, {"member": "amorphous Al₂O₃ with 7.2 OH per nm²", "note": "O–H* + Ge₂H₆ → O–GeH₂(GeH₃)* + H₂. One of the face's protons moved to, or well towards, another atom under the bound molecule. The binding includes that, and no barrier to it was searched for.", "r²SCAN+rVV10": 0.78, "rev-vdW-DF2": 0.82, "optB88-vdW": 0.68, "HSE06-D3(BJ)": 0.78, "ωB97M-V": 0.98}, {"member": "amorphous HfO₂ with 6.7 OH per nm²", "note": "O–H* + Ge₂H₆ → O–GeH₃* + GeH₄. Its top is the highest structure on the lowest way through all that DFT's search calculated, and may be no true saddle. A stretch of that way, between two like minima, has no located saddle, and a higher one may lie there. Another reaction is quicker, but mostly turns back (Ge₂H₆ → Ge₂H₅* + H*, with the H going to the face's O).", "r²SCAN+rVV10": 0.43, "rev-vdW-DF2": 0.49, "optB88-vdW": 0.33, "HSE06-D3(BJ)": 0.24, "ωB97M-V": 0.41}, {"member": "amorphous SiO₂ with 4.1 OH per nm²", "note": "O–H* + Ge₂H₆ → O–GeH₂(GeH₃)* + H₂.", "r²SCAN+rVV10": 1.21, "rev-vdW-DF2": 1.11, "optB88-vdW": 0.94, "HSE06-D3(BJ)": 1.19, "ωB97M-V": 1.24}, {"member": "amorphous Si₂N₂O with 1.7 NH₂, 3.4 OH and 3.4 NH per nm²", "note": "O–H* + Ge₂H₆ → O–GeH₂(GeH₃)* + H₂.", "r²SCAN+rVV10": 1.25, "rev-vdW-DF2": 1.22, "optB88-vdW": 1.08, "HSE06-D3(BJ)": 1.22, "ωB97M-V": 1.35}, {"member": "amorphous Si₃N₄ with 4.3 NH₂ and 4.3 NH per nm²", "note": "N–H* + Ge₂H₆ → N–GeH₃* + GeH₄. Another reaction is quicker, but mostly turns back (Ge₂H₆ → Ge₂H₅* + H*, with the H going to the face's N, opening one of the face's Si–N bonds).", "r²SCAN+rVV10": 1.02, "rev-vdW-DF2": 0.96, "optB88-vdW": 0.84, "HSE06-D3(BJ)": 0.81, "ωB97M-V": 1.03}, {"member": "bare Ge(100), with buckled dimers (p(2×2))", "note": "Ge₂H₆ → GeH₂(GeH₃)* + H*. Scissions were searched for within a row of dimers. One across the trough between two rows is given only if a pose fell that way, and its top might be lower, as one molecule's was by 0.25 eV.", "r²SCAN+rVV10": -0.16, "rev-vdW-DF2": -0.01, "optB88-vdW": -0.06, "HSE06-D3(BJ)": -0.17}, {"member": "bare Si(100), with buckled dimers (p(2×2))", "note": "Ge₂H₆ → GeH₂(GeH₃)* + H*. Scissions were searched for within a row of dimers. One across the trough between two rows is given only if a pose fell that way, and its top might be lower, as one molecule's was by 0.25 eV.", "r²SCAN+rVV10": -0.52, "rev-vdW-DF2": -0.47, "optB88-vdW": -0.53, "HSE06-D3(BJ)": -0.64}, {"member": "bare Si₀.₅Ge₀.₅(100), with buckled dimers (p(2×2))", "note": "Ge₂H₆ → GeH₂(GeH₃)* + H*. Scissions were searched for within a row of dimers. One across the trough between two rows is given only if a pose fell that way, and its top might be lower, as one molecule's was by 0.25 eV.", "r²SCAN+rVV10": -0.47, "rev-vdW-DF2": -0.32, "optB88-vdW": -0.39, "HSE06-D3(BJ)": -0.54}, {"member": "dried amorphous SiO₂, with strained, exposed Si and 1.4 free OH per nm²", "note": "Ge₂H₆ → GeH₂(GeH₃)* + H*, opening one of the face's Si–O bonds.", "r²SCAN+rVV10": 0.07, "rev-vdW-DF2": 0.11, "optB88-vdW": -0.09, "HSE06-D3(BJ)": -0.03, "ωB97M-V": 0.07}, {"member": "methylated amorphous SiO₂ (a model of SiOCH), with 2.8 Si–CH₃ and 1.4 OH per nm²", "note": "O–H* + Ge₂H₆ → O–GeH₂(GeH₃)* + H₂.", "r²SCAN+rVV10": 1.55, "rev-vdW-DF2": 1.49, "optB88-vdW": 1.34, "HSE06-D3(BJ)": 1.46, "ωB97M-V": 1.69}], "agreement": {"margin": 0.03, "all methods": {"on_each_member's_sign": {"agree": 14, "disagree": 1, "too_close_to_tell": 1}, "on_each_pair's_order": {"agree": 109, "disagree": 4, "too_close_to_tell": 7}}, "rev-vdW-DF2 against r²SCAN+rVV10": {"on_each_member's_sign": {"agree": 15, "disagree": 0, "too_close_to_tell": 1}, "on_each_pair's_order": {"agree": 115, "disagree": 3, "too_close_to_tell": 2}, "mean_difference": -0.05, "mean_absolute_difference_as_percent_of_the_mean_size": 10.5, "mean_absolute_difference_in_changes_between_members_as_percent_of_their_mean_size": 15.2}, "optB88-vdW against r²SCAN+rVV10": {"on_each_member's_sign": {"agree": 15, "disagree": 1}, "on_each_pair's_order": {"agree": 114, "disagree": 3, "too_close_to_tell": 3}, "mean_difference": -0.162, "mean_absolute_difference_as_percent_of_the_mean_size": 17.4, "mean_absolute_difference_in_changes_between_members_as_percent_of_their_mean_size": 15.6}, "HSE06-D3(BJ) against r²SCAN+rVV10": {"on_each_member's_sign": {"agree": 15, "disagree": 0, "too_close_to_tell": 1}, "on_each_pair's_order": {"agree": 112, "disagree": 2, "too_close_to_tell": 6}, "mean_difference": -0.123, "mean_absolute_difference_as_percent_of_the_mean_size": 11.5, "mean_absolute_difference_in_changes_between_members_as_percent_of_their_mean_size": 9.9}, "ωB97M-V against r²SCAN+rVV10": {"on_each_member's_sign": {"agree": 13, "disagree": 0}, "on_each_pair's_order": {"agree": 75, "disagree": 1, "too_close_to_tell": 2}, "mean_difference": 0.106, "mean_absolute_difference_as_percent_of_the_mean_size": 10.2, "mean_absolute_difference_in_changes_between_members_as_percent_of_their_mean_size": 23.3}}}, {"quantity": "the fastest reaction's barrier from the bound molecule, in eV", "methods_and_checks": ["Plane-wave PAW DFT on slabs in the DFT code. Learned potentials proposed the structures, r²SCAN+rVV10 converged them, and any other method is a single point on those. Energies have no zero-point terms. The fastest of the searched reactions is taken for each member, by transition-state theory at 250 °C and 10 Pa, so its sort can change along the series. No rate can exceed the gas's collisions with a site. A star marks what is bound to the surface, and an amorphous face is one small patch, whose sites may not be typical. A product can fall back until its by-product leaves, or until a further step uses it up, which is assumed to take a second. An H atom that splits off an arriving molecule on a metal is assumed not to return. This method's transition states missed our check against measurements: r²SCAN+rVV10 put 18 of 19, mostly of small molecules on silicon and metals, lower against the gas than experiments do, and was off by 0.38 eV on average (76% of their mean size, or 3.7 decades in a rate at 250 °C), and rev-vdW-DF2 by 0.30 eV (59%). A second check judged r²SCAN+rVV10's mean errors by pass marks that we fixed beforehand. Its measurements are mostly of small molecules, and its desorptions mostly of weakly bound ones, near 200 K. The 55 free-energy barriers to desorption from metals were 22% off, mostly too high, which passes, but is no better than guessing one value for all (rev-vdW-DF2 was 30% off, mostly too low, and misses). Without Au and Ag r²SCAN+rVV10's error is 32%, which would miss. The 31 on bare oxides and graphite were 18% off, which passes (rev-vdW-DF2 was 29% off, and misses). The 20 prefactors of desorption were 1.5 decades off, mostly too high, which only just passes, but is no better than guessing one value for all. The 16 free-energy barriers to a first reaction on metals were 26% off, mostly too low, which misses (rev-vdW-DF2 was 26% off, mostly too low, and misses). The 14 free-energy barriers to a layer's decomposition on metals were 51% off, mostly too high, which misses, and is no better than guessing one value for all (rev-vdW-DF2 was 50% off, and misses). The worst was four times too high, in a perfect layer that left its fragments no free site, and 3 more layers gave no value. The 10 chances that a precursor reacts at a collision were 4.2 decades off, too high in 8, which misses, and is no better than guessing one value for all (rev-vdW-DF2 was 4.0 decades off, too high in 8, and misses). About half of those references are our estimates from the dose that saturates a face, whereas the calculation is for its best site. The 12 chances that H₂ or CH₄ reacts at a collision with a metal were 1.6 decades off, too high in 12, which passes (rev-vdW-DF2 was 1.0 decades off, too high in 10, and passes). The 43 full layers' densities were 27% off, which misses. On metals the outcome was right for 42 of 43 molecules that react on heating, and 18 of 27 that leave whole, which misses. Another 5 of its slowest cases hadn't ended. No rate was checked for a precursor of Mo, Ru or Hf, on a native oxide, or for any precursor on a layer. These are calculated steps on ideal slabs, and no forecast of whether or where a film grows, even where the methods agree. A rule that we built on such steps called 22 of 50 published cases of selective deposition rightly (44%), where always saying “no selectivity” gets 25."], "members": [{"member": "Ge(100)-(2×1), with one H on each dimer atom", "note": "Ge–H* + Ge₂H₆ → Ge–GeH₂(GeH₃)* + H₂. Another proposed path, which might be lower, came to nothing in DFT. Our H-terminated Ge(100) is taken to keep all its H, but a dimer's loss of H₂ costs only 1.3 eV on average in r²SCAN+rVV10. So a hot face has some bare dimers, whose reactions are left out, and can outweigh those that are given.", "r²SCAN+rVV10": 1.76, "rev-vdW-DF2": 1.47, "optB88-vdW": 1.48, "HSE06-D3(BJ)": 1.77, "ωB97M-V": 2.21}, {"member": "Si(100)-(2×1), with one Cl on each dimer atom", "note": "Cl* + Ge₂H₆ → H* + GeH₂(GeH₃)Cl.", "r²SCAN+rVV10": 1.57, "rev-vdW-DF2": 1.42, "optB88-vdW": 1.42, "HSE06-D3(BJ)": 1.51, "ωB97M-V": 1.52}, {"member": "Si(100)-(2×1), with one H on each dimer atom", "note": "Ge₂H₆ → GeH₂(GeH₃)* + H*, opening one of the face's Si–Si bonds. Our H-terminated Si(100) is taken to keep all its H, but a dimer's loss of H₂ costs only 2.2 eV on average in r²SCAN+rVV10. So a hot face has some bare dimers, whose reactions are left out, and can outweigh those that are given.", "r²SCAN+rVV10": 2.25, "rev-vdW-DF2": 2.09, "optB88-vdW": 2.13, "HSE06-D3(BJ)": 2.23, "ωB97M-V": 2.64}, {"member": "Si(110), with one H on each top Si atom", "note": "Ge₂H₆ → GeH₂(GeH₃)* + H*, opening one of the face's Si–Si bonds. A stretch of its way has no located saddle, and a higher one may lie there.", "r²SCAN+rVV10": 2.37, "rev-vdW-DF2": 2.24, "optB88-vdW": 2.32, "HSE06-D3(BJ)": 2.29, "ωB97M-V": 2.7}, {"member": "Si₀.₅Ge₀.₅(100)-(2×1), with one Cl on each dimer atom", "note": "Cl* + Ge₂H₆ → H* + GeH₂(GeH₃)Cl. The search for poses also met a reacted state (Ge₂H₆ → GeH₃* + GeH₃(Cl)*, with what it took from the face in brackets) at about -0.5 eV in r²SCAN+rVV10, below the bound molecule and every product on the surface that is given. No path to it is given, so the molecule may be held more firmly than these values and rates suggest.", "r²SCAN+rVV10": 1.41, "rev-vdW-DF2": 1.27, "optB88-vdW": 1.26, "HSE06-D3(BJ)": 1.37, "ωB97M-V": 1.49}, {"member": "Si₀.₅Ge₀.₅(100)-(2×1), with one H on each dimer atom", "note": "Ge–H* + Ge₂H₆ → Ge–GeH₂(GeH₃)* + H₂. Another proposed path, which might be lower, came to nothing in DFT. Our H-terminated SiGe(100) is taken to keep all its H, but a dimer's loss of H₂ costs only 1.7 eV on average in r²SCAN+rVV10. So a hot face has some bare dimers, whose reactions are left out, and can outweigh those that are given.", "r²SCAN+rVV10": 1.98, "rev-vdW-DF2": 1.72, "optB88-vdW": 1.76, "HSE06-D3(BJ)": 1.94, "ωB97M-V": 2.31}, {"member": "amorphous Al₂O₃ with 7.2 OH per nm²", "note": "O–H* + Ge₂H₆ → O–GeH₂(GeH₃)* + H₂. One of the face's protons moved to, or well towards, another atom under the bound molecule. The binding includes that, and no barrier to it was searched for.", "r²SCAN+rVV10": 1.42, "rev-vdW-DF2": 1.34, "optB88-vdW": 1.37, "HSE06-D3(BJ)": 1.54, "ωB97M-V": 1.69}, {"member": "amorphous HfO₂ with 6.7 OH per nm²", "note": "O–H* + Ge₂H₆ → O–GeH₃* + GeH₄. Its top is the highest structure on the lowest way through all that DFT's search calculated, and may be no true saddle. A stretch of that way, between two like minima, has no located saddle, and a higher one may lie there. Another reaction is quicker, but mostly turns back (Ge₂H₆ → Ge₂H₅* + H*, with the H going to the face's O).", "r²SCAN+rVV10": 1.06, "rev-vdW-DF2": 0.99, "optB88-vdW": 1.02, "HSE06-D3(BJ)": 1.07, "ωB97M-V": 1.1}, {"member": "amorphous SiO₂ with 4.1 OH per nm²", "note": "O–H* + Ge₂H₆ → O–GeH₂(GeH₃)* + H₂.", "r²SCAN+rVV10": 1.74, "rev-vdW-DF2": 1.64, "optB88-vdW": 1.67, "HSE06-D3(BJ)": 1.9, "ωB97M-V": 1.83}, {"member": "amorphous Si₂N₂O with 1.7 NH₂, 3.4 OH and 3.4 NH per nm²", "note": "O–H* + Ge₂H₆ → O–GeH₂(GeH₃)* + H₂.", "r²SCAN+rVV10": 1.73, "rev-vdW-DF2": 1.63, "optB88-vdW": 1.65, "HSE06-D3(BJ)": 1.83, "ωB97M-V": 1.91}, {"member": "amorphous Si₃N₄ with 4.3 NH₂ and 4.3 NH per nm²", "note": "N–H* + Ge₂H₆ → N–GeH₃* + GeH₄. Another reaction is quicker, but mostly turns back (Ge₂H₆ → Ge₂H₅* + H*, with the H going to the face's N, opening one of the face's Si–N bonds).", "r²SCAN+rVV10": 1.52, "rev-vdW-DF2": 1.38, "optB88-vdW": 1.4, "HSE06-D3(BJ)": 1.47, "ωB97M-V": 1.59}, {"member": "bare Ge(100), with buckled dimers (p(2×2))", "note": "Ge₂H₆ → GeH₂(GeH₃)* + H*. Scissions were searched for within a row of dimers. One across the trough between two rows is given only if a pose fell that way, and its top might be lower, as one molecule's was by 0.25 eV.", "r²SCAN+rVV10": 0.45, "rev-vdW-DF2": 0.49, "optB88-vdW": 0.54, "HSE06-D3(BJ)": 0.63}, {"member": "bare Si(100), with buckled dimers (p(2×2))", "note": "Ge₂H₆ → GeH₂(GeH₃)* + H*. Scissions were searched for within a row of dimers. One across the trough between two rows is given only if a pose fell that way, and its top might be lower, as one molecule's was by 0.25 eV.", "r²SCAN+rVV10": 0.19, "rev-vdW-DF2": 0.2, "optB88-vdW": 0.23, "HSE06-D3(BJ)": 0.28}, {"member": "bare Si₀.₅Ge₀.₅(100), with buckled dimers (p(2×2))", "note": "Ge₂H₆ → GeH₂(GeH₃)* + H*. Scissions were searched for within a row of dimers. One across the trough between two rows is given only if a pose fell that way, and its top might be lower, as one molecule's was by 0.25 eV.", "r²SCAN+rVV10": 0.24, "rev-vdW-DF2": 0.27, "optB88-vdW": 0.3, "HSE06-D3(BJ)": 0.36}, {"member": "dried amorphous SiO₂, with strained, exposed Si and 1.4 free OH per nm²", "note": "Ge₂H₆ → GeH₂(GeH₃)* + H*, opening one of the face's Si–O bonds.", "r²SCAN+rVV10": 0.59, "rev-vdW-DF2": 0.58, "optB88-vdW": 0.59, "HSE06-D3(BJ)": 0.66, "ωB97M-V": 0.67}, {"member": "methylated amorphous SiO₂ (a model of SiOCH), with 2.8 Si–CH₃ and 1.4 OH per nm²", "note": "O–H* + Ge₂H₆ → O–GeH₂(GeH₃)* + H₂.", "r²SCAN+rVV10": 1.98, "rev-vdW-DF2": 1.91, "optB88-vdW": 1.95, "HSE06-D3(BJ)": 2.06, "ωB97M-V": 2.18}], "agreement": {"margin": 0.03, "all methods": {"on_each_member's_sign": {"agree": 16, "disagree": 0}, "on_each_pair's_order": {"agree": 109, "disagree": 7, "too_close_to_tell": 4}}, "rev-vdW-DF2 against r²SCAN+rVV10": {"on_each_member's_sign": {"agree": 16, "disagree": 0}, "on_each_pair's_order": {"agree": 115, "disagree": 0, "too_close_to_tell": 5}, "mean_difference": -0.101, "mean_absolute_difference_as_percent_of_the_mean_size": 8.0, "mean_absolute_difference_in_changes_between_members_as_percent_of_their_mean_size": 13.4}, "optB88-vdW against r²SCAN+rVV10": {"on_each_member's_sign": {"agree": 16, "disagree": 0}, "on_each_pair's_order": {"agree": 113, "disagree": 0, "too_close_to_tell": 7}, "mean_difference": -0.0731, "mean_absolute_difference_as_percent_of_the_mean_size": 7.0, "mean_absolute_difference_in_changes_between_members_as_percent_of_their_mean_size": 14.4}, "HSE06-D3(BJ) against r²SCAN+rVV10": {"on_each_member's_sign": {"agree": 16, "disagree": 0}, "on_each_pair's_order": {"agree": 112, "disagree": 1, "too_close_to_tell": 7}, "mean_difference": 0.0406, "mean_absolute_difference_as_percent_of_the_mean_size": 5.5, "mean_absolute_difference_in_changes_between_members_as_percent_of_their_mean_size": 12.4}, "ωB97M-V against r²SCAN+rVV10": {"on_each_member's_sign": {"agree": 13, "disagree": 0}, "on_each_pair's_order": {"agree": 68, "disagree": 3, "too_close_to_tell": 7}, "mean_difference": 0.189, "mean_absolute_difference_as_percent_of_the_mean_size": 12.0, "mean_absolute_difference_in_changes_between_members_as_percent_of_their_mean_size": 33.1}}}, {"quantity": "the fastest reaction's effective free-energy barrier G at 250 °C and 10 Pa, in eV, such that its rate for a site is (kT/h) exp(−G/kT)", "methods_and_checks": ["Plane-wave PAW DFT on slabs in the DFT code. Learned potentials proposed the structures, r²SCAN+rVV10 converged them, and any other method is a single point on those. Energies have no zero-point terms. The fastest of the searched reactions is taken for each member, by transition-state theory at 250 °C and 10 Pa, so its sort can change along the series. No rate can exceed the gas's collisions with a site. A star marks what is bound to the surface, and an amorphous face is one small patch, whose sites may not be typical. A product can fall back until its by-product leaves, or until a further step uses it up, which is assumed to take a second. An H atom that splits off an arriving molecule on a metal is assumed not to return. This method's transition states missed our check against measurements: r²SCAN+rVV10 put 18 of 19, mostly of small molecules on silicon and metals, lower against the gas than experiments do, and was off by 0.38 eV on average (76% of their mean size, or 3.7 decades in a rate at 250 °C), and rev-vdW-DF2 by 0.30 eV (59%). A second check judged r²SCAN+rVV10's mean errors by pass marks that we fixed beforehand. Its measurements are mostly of small molecules, and its desorptions mostly of weakly bound ones, near 200 K. The 55 free-energy barriers to desorption from metals were 22% off, mostly too high, which passes, but is no better than guessing one value for all (rev-vdW-DF2 was 30% off, mostly too low, and misses). Without Au and Ag r²SCAN+rVV10's error is 32%, which would miss. The 31 on bare oxides and graphite were 18% off, which passes (rev-vdW-DF2 was 29% off, and misses). The 20 prefactors of desorption were 1.5 decades off, mostly too high, which only just passes, but is no better than guessing one value for all. The 16 free-energy barriers to a first reaction on metals were 26% off, mostly too low, which misses (rev-vdW-DF2 was 26% off, mostly too low, and misses). The 14 free-energy barriers to a layer's decomposition on metals were 51% off, mostly too high, which misses, and is no better than guessing one value for all (rev-vdW-DF2 was 50% off, and misses). The worst was four times too high, in a perfect layer that left its fragments no free site, and 3 more layers gave no value. The 10 chances that a precursor reacts at a collision were 4.2 decades off, too high in 8, which misses, and is no better than guessing one value for all (rev-vdW-DF2 was 4.0 decades off, too high in 8, and misses). About half of those references are our estimates from the dose that saturates a face, whereas the calculation is for its best site. The 12 chances that H₂ or CH₄ reacts at a collision with a metal were 1.6 decades off, too high in 12, which passes (rev-vdW-DF2 was 1.0 decades off, too high in 10, and passes). The 43 full layers' densities were 27% off, which misses. On metals the outcome was right for 42 of 43 molecules that react on heating, and 18 of 27 that leave whole, which misses. Another 5 of its slowest cases hadn't ended. No rate was checked for a precursor of Mo, Ru or Hf, on a native oxide, or for any precursor on a layer. These are calculated steps on ideal slabs, and no forecast of whether or where a film grows, even where the methods agree. A rule that we built on such steps called 22 of 50 published cases of selective deposition rightly (44%), where always saying “no selectivity” gets 25."], "members": [{"member": "Ge(100)-(2×1), with one H on each dimer atom", "note": "Ge–H* + Ge₂H₆ → Ge–GeH₂(GeH₃)* + H₂. Another proposed path, which might be lower, came to nothing in DFT. In r²SCAN+rVV10 that rate is 10^-13.2 s⁻¹. Our H-terminated Ge(100) is taken to keep all its H, but a dimer's loss of H₂ costs only 1.3 eV on average in r²SCAN+rVV10. So a hot face has some bare dimers, whose reactions are left out, and can outweigh those that are given.", "r²SCAN+rVV10": 2.73, "rev-vdW-DF2": 2.48, "optB88-vdW": 2.36, "HSE06-D3(BJ)": 2.54, "ωB97M-V": 3.04}, {"member": "Si(100)-(2×1), with one Cl on each dimer atom", "note": "Cl* + Ge₂H₆ → H* + GeH₂(GeH₃)Cl. In r²SCAN+rVV10 that rate is 10^-13.3 s⁻¹.", "r²SCAN+rVV10": 2.73, "rev-vdW-DF2": 2.59, "optB88-vdW": 2.48, "HSE06-D3(BJ)": 2.59, "ωB97M-V": 2.63}, {"member": "Si(100)-(2×1), with one H on each dimer atom", "note": "Ge₂H₆ → GeH₂(GeH₃)* + H*, opening one of the face's Si–Si bonds. In r²SCAN+rVV10 that rate is 10^-17.6 s⁻¹. Our H-terminated Si(100) is taken to keep all its H, but a dimer's loss of H₂ costs only 2.2 eV on average in r²SCAN+rVV10. So a hot face has some bare dimers, whose reactions are left out, and can outweigh those that are given.", "r²SCAN+rVV10": 3.18, "rev-vdW-DF2": 3.03, "optB88-vdW": 2.95, "HSE06-D3(BJ)": 2.97, "ωB97M-V": 3.42}, {"member": "Si(110), with one H on each top Si atom", "note": "Ge₂H₆ → GeH₂(GeH₃)* + H*, opening one of the face's Si–Si bonds. A stretch of its way has no located saddle, and a higher one may lie there. In r²SCAN+rVV10 that rate is 10^-20.3 s⁻¹.", "r²SCAN+rVV10": 3.46, "rev-vdW-DF2": 3.35, "optB88-vdW": 3.3, "HSE06-D3(BJ)": 3.25, "ωB97M-V": 3.7}, {"member": "Si₀.₅Ge₀.₅(100)-(2×1), with one Cl on each dimer atom", "note": "Cl* + Ge₂H₆ → H* + GeH₂(GeH₃)Cl. In r²SCAN+rVV10 that rate is 10^-11.5 s⁻¹. The search for poses also met a reacted state (Ge₂H₆ → GeH₃* + GeH₃(Cl)*, with what it took from the face in brackets) at about -0.5 eV in r²SCAN+rVV10, below the bound molecule and every product on the surface that is given. No path to it is given, so the molecule may be held more firmly than these values and rates suggest.", "r²SCAN+rVV10": 2.55, "rev-vdW-DF2": 2.42, "optB88-vdW": 2.31, "HSE06-D3(BJ)": 2.42, "ωB97M-V": 2.58}, {"member": "Si₀.₅Ge₀.₅(100)-(2×1), with one H on each dimer atom", "note": "Ge–H* + Ge₂H₆ → Ge–GeH₂(GeH₃)* + H₂. Another proposed path, which might be lower, came to nothing in DFT. In r²SCAN+rVV10 that rate is 10^-15.4 s⁻¹. Our H-terminated SiGe(100) is taken to keep all its H, but a dimer's loss of H₂ costs only 1.7 eV on average in r²SCAN+rVV10. So a hot face has some bare dimers, whose reactions are left out, and can outweigh those that are given.", "r²SCAN+rVV10": 2.95, "rev-vdW-DF2": 2.72, "optB88-vdW": 2.64, "HSE06-D3(BJ)": 2.73, "ωB97M-V": 3.15}, {"member": "amorphous Al₂O₃ with 7.2 OH per nm²", "note": "O–H* + Ge₂H₆ → O–GeH₂(GeH₃)* + H₂. In r²SCAN+rVV10 that rate is 10^-7.7 s⁻¹. One of the face's protons moved to, or well towards, another atom under the bound molecule. The binding includes that, and no barrier to it was searched for.", "r²SCAN+rVV10": 2.15, "rev-vdW-DF2": 2.19, "optB88-vdW": 2.05, "HSE06-D3(BJ)": 2.15, "ωB97M-V": 2.35}, {"member": "amorphous HfO₂ with 6.7 OH per nm²", "note": "O–H* + Ge₂H₆ → O–GeH₃* + GeH₄. Its top is the highest structure on the lowest way through all that DFT's search calculated, and may be no true saddle. A stretch of that way, between two like minima, has no located saddle, and a higher one may lie there. Another reaction is quicker, but mostly turns back (Ge₂H₆ → Ge₂H₅* + H*, with the H going to the face's O). In r²SCAN+rVV10 that rate is 10^-5.1 s⁻¹.", "r²SCAN+rVV10": 1.88, "rev-vdW-DF2": 1.94, "optB88-vdW": 1.77, "HSE06-D3(BJ)": 1.69, "ωB97M-V": 1.86}, {"member": "amorphous SiO₂ with 4.1 OH per nm²", "note": "O–H* + Ge₂H₆ → O–GeH₂(GeH₃)* + H₂. In r²SCAN+rVV10 that rate is 10^-11.9 s⁻¹.", "r²SCAN+rVV10": 2.59, "rev-vdW-DF2": 2.49, "optB88-vdW": 2.32, "HSE06-D3(BJ)": 2.58, "ωB97M-V": 2.63}, {"member": "amorphous Si₂N₂O with 1.7 NH₂, 3.4 OH and 3.4 NH per nm²", "note": "O–H* + Ge₂H₆ → O–GeH₂(GeH₃)* + H₂. In r²SCAN+rVV10 that rate is 10^-13.0 s⁻¹.", "r²SCAN+rVV10": 2.7, "rev-vdW-DF2": 2.67, "optB88-vdW": 2.52, "HSE06-D3(BJ)": 2.67, "ωB97M-V": 2.8}, {"member": "amorphous Si₃N₄ with 4.3 NH₂ and 4.3 NH per nm²", "note": "N–H* + Ge₂H₆ → N–GeH₃* + GeH₄. Another reaction is quicker, but mostly turns back (Ge₂H₆ → Ge₂H₅* + H*, with the H going to the face's N, opening one of the face's Si–N bonds). In r²SCAN+rVV10 that rate is 10^-9.8 s⁻¹.", "r²SCAN+rVV10": 2.37, "rev-vdW-DF2": 2.32, "optB88-vdW": 2.19, "HSE06-D3(BJ)": 2.16, "ωB97M-V": 2.38}, {"member": "bare Ge(100), with buckled dimers (p(2×2))", "note": "Ge₂H₆ → GeH₂(GeH₃)* + H*. In r²SCAN+rVV10 that rate is 10^1.6 s⁻¹. Scissions were searched for within a row of dimers. One across the trough between two rows is given only if a pose fell that way, and its top might be lower, as one molecule's was by 0.25 eV.", "r²SCAN+rVV10": 1.19, "rev-vdW-DF2": 1.38, "optB88-vdW": 1.32, "HSE06-D3(BJ)": 1.18}, {"member": "bare Si(100), with buckled dimers (p(2×2))", "note": "Ge₂H₆ → GeH₂(GeH₃)* + H*. In r²SCAN+rVV10 that rate is 10^4.3 s⁻¹. Scissions were searched for within a row of dimers. One across the trough between two rows is given only if a pose fell that way, and its top might be lower, as one molecule's was by 0.25 eV.", "r²SCAN+rVV10": 0.91, "rev-vdW-DF2": 0.91, "optB88-vdW": 0.91, "HSE06-D3(BJ)": 0.91}, {"member": "bare Si₀.₅Ge₀.₅(100), with buckled dimers (p(2×2))", "note": "Ge₂H₆ → GeH₂(GeH₃)* + H*. In r²SCAN+rVV10 that rate is 10^3.9 s⁻¹. Scissions were searched for within a row of dimers. One across the trough between two rows is given only if a pose fell that way, and its top might be lower, as one molecule's was by 0.25 eV.", "r²SCAN+rVV10": 0.95, "rev-vdW-DF2": 1.08, "optB88-vdW": 1.02, "HSE06-D3(BJ)": 0.92}, {"member": "dried amorphous SiO₂, with strained, exposed Si and 1.4 free OH per nm²", "note": "Ge₂H₆ → GeH₂(GeH₃)* + H*, opening one of the face's Si–O bonds. No value is given, since a reaction is crossed far faster than any lasts, so that the rate would rest on what happens next."}, {"member": "methylated amorphous SiO₂ (a model of SiOCH), with 2.8 Si–CH₃ and 1.4 OH per nm²", "note": "O–H* + Ge₂H₆ → O–GeH₂(GeH₃)* + H₂. In r²SCAN+rVV10 that rate is 10^-14.4 s⁻¹.", "r²SCAN+rVV10": 2.84, "rev-vdW-DF2": 2.78, "optB88-vdW": 2.63, "HSE06-D3(BJ)": 2.75, "ωB97M-V": 2.98}], "agreement": {"margin": 0.05, "all methods": {"on_each_member's_sign": {"agree": 15, "disagree": 0}, "on_each_pair's_order": {"agree": 92, "disagree": 4, "too_close_to_tell": 9}}, "rev-vdW-DF2 against r²SCAN+rVV10": {"on_each_member's_sign": {"agree": 15, "disagree": 0}, "on_each_pair's_order": {"agree": 97, "disagree": 1, "too_close_to_tell": 7}, "mean_difference": -0.0553, "mean_absolute_difference_as_percent_of_the_mean_size": 4.7, "mean_absolute_difference_in_changes_between_members_as_percent_of_their_mean_size": 16.4}, "optB88-vdW against r²SCAN+rVV10": {"on_each_member's_sign": {"agree": 15, "disagree": 0}, "on_each_pair's_order": {"agree": 97, "disagree": 0, "too_close_to_tell": 8}, "mean_difference": -0.161, "mean_absolute_difference_as_percent_of_the_mean_size": 8.0, "mean_absolute_difference_in_changes_between_members_as_percent_of_their_mean_size": 17.8}, "HSE06-D3(BJ) against r²SCAN+rVV10": {"on_each_member's_sign": {"agree": 15, "disagree": 0}, "on_each_pair's_order": {"agree": 96, "disagree": 0, "too_close_to_tell": 9}, "mean_difference": -0.111, "mean_absolute_difference_as_percent_of_the_mean_size": 4.7, "mean_absolute_difference_in_changes_between_members_as_percent_of_their_mean_size": 11.7}, "ωB97M-V against r²SCAN+rVV10": {"on_each_member's_sign": {"agree": 12, "disagree": 0}, "on_each_pair's_order": {"agree": 58, "disagree": 1, "too_close_to_tell": 7}, "mean_difference": 0.116, "mean_absolute_difference_as_percent_of_the_mean_size": 5.1, "mean_absolute_difference_in_changes_between_members_as_percent_of_their_mean_size": 30.1}}}]}